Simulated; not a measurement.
{"material": "amorphous SiO₂/largely crystalline HfO₂ with an oxide layer of 50% Pa and 50% Ti, at 3.6×10¹⁴ cations/cm²", "family": "thinner and thicker dipole layers between amorphous silica and largely crystalline hafnia", "design": {"dopant": "Pa", "codopant": "Ti", "share": 50, "cations": 4}, "added_cations_1e14_per_cm2": {"Pa": 1.81, "Ti": 1.81}, "method": "Learned potentials made this structure. NEP89 quenched the two films, and PET-MAD relaxed them, and then, with every mass set to 25 u, melted the middle of the stack at 5000 K, held it at 3200 K for 4.5 ps, cooled it to 1400 K in 9 ps and then to 100 K, and relaxed it. r²SCAN at 500 eV (PAW, Γ point, dipole correction) then relaxed it for up to 12 steps, towards 0.12 eV/Å. Atoms tagged 0 stayed where the potentials put them, and those tagged 2 moved as one body. The undoped stacks' and crystalline oxides' values were calculated beforehand in the DFT code, with the same PAW files. A threshold shift is the vacuum step of a blank, which is the same stack with a layer of HfO₂, less this stack's. The blank's layer has as many cations as this one. What HSE06 adds to the blank is taken from a blank with eight. No cell was tested for whether bonds still join the silica to the hafnia.", "check_against_measurements": "At this dose the method failed its check. With La, Al and Y, mean shifts from the blank were 0.165 V off, where predicting no shift gives 0.166, though the three came out in the measured order. From the stack with no layer, which wasn't the check's zero, they were 0.05 V off. The measured values were interpolated or scaled from other doses, and the other elements and quantities are unchecked at this one. No measured shift was compared for Pa. Measured with Ti alone, in other stacks: about +0.25 V for 1 nm of its oxide (Maeng et al., Applied Physics Letters 96, 082905, 2010).", "limits": "There is no silicon channel, gate metal or fixed charge, and the layer was put at the interface by hand. The potentials have no explicit long-range electrostatics. PET-MAD's energies favour large dipoles more than r²SCAN's do, so it probably exaggerates differences between layers. The slab's free faces can set its gap. The melt's height is fixed by an assumed volume for each oxide, which the added thickness mostly repeats.", "note": "This is one small glass. Its step scatters from glass to glass by 0.6 to 1.2 V, depending on the layer, so only the mean of many is a prediction. A state's shares are as the DFT code divides it among the atoms, and another division would give other shares.", "zero_of_the_shifts": "The blank only adds HfO₂ to HfO₂, which should shift nothing, yet its vacuum step lies 0.21 ± 0.05 V from that of the stack with no layer, for an unknown cause. So the zero of these shifts is unsure by about that much, and those from the blank were mostly more negative than the measured ones. This layer's mean shift is negative from the blank and positive from the stack with no layer, so the calculation doesn't show which way it moves a threshold.", "threshold_shift_of_all_cells_V": {"mean": -0.113, "standard_error": 0.058, "cells": 128, "mean_from_the_stack_with_no_layer": 0.1}, "r2SCAN": {"vacuum_step_hafnia_less_silica_eV": -1.366, "slab_gap_eV": 3.119, "highest_filled_state_shares": {"O": 0.94, "Si": 0.0, "Hf": 0.05, "Pa": 0.01, "Ti": 0.0}, "lowest_empty_state_shares": {"O": 0.08, "Si": 0.0, "Hf": 0.0, "Pa": 0.91, "Ti": 0.0}, "threshold_shift_V": -0.247, "largest_force_left_eV_per_angstrom": 0.101, "dopants": {"Pa": {"effective_coordination_number": 5.05, "oxygen_bond_angstrom": 2.161, "share_of_its_oxygens_on_Si": 0.2, "share_of_its_oxygens_on_Hf": 0.6}, "Ti": {"effective_coordination_number": 4.18, "oxygen_bond_angstrom": 1.854, "share_of_its_oxygens_on_Si": 0.22, "share_of_its_oxygens_on_Hf": 0.67}}, "Si_O_Si_bridges": 42, "oxygens_on_one_Si": 12, "O_O_bonds": 0}, "structure_from_the_learned_potentials": {"cell_angstrom": [10.5, 10.5, 28.0], "elements": "O O O O O O Si O O O O Si O Si O O O O O O Si Si O O O Si O O Si Si O O Si O O O Si Si O O O Si O Si O Si O O O O O Si Si Si O O Si Si O Si O Si O Si O O O Si O O O Si O Hf Hf O O Hf O Hf Hf O O Hf O O Hf O O O O O Hf Hf Hf O O O O O O Hf O Hf O O O Hf O Hf O Hf Hf Hf O O Hf O O O O O O Hf O O O O O O O O Hf O O O Hf Hf O O Hf Hf O O O O O O O Pa O O O O Ti Ti Pa", "tags": "0111001010010010101010111001010000101100101101000110011100100100110111011222112211222222211111112221222212221112211111212111122211211221212221111111111111111", "positions_angstrom": [[5.513, 0.102, 5.583], [9.506, 0.511, 9.664], [9.536, 3.315, 12.893], [6.242, 8.756, 12.585], [1.048, 9.253, 6.346], [4.401, 6.578, 8.471], [4.362, 3.523, 9.765], [0.268, 1.223, 5.542], [8.077, 8.995, 14.534], [9.171, 1.807, 7.528], [7.974, 6.078, 5.414], [5.038, 4.717, 12.554], [6.774, 4.021, 6.392], [9.333, 6.546, 8.155], [8.124, 1.308, 14.165], [2.059, 8.61, 8.66], [0.015, 5.479, 12.086], [5.366, 3.629, 8.474], [9.489, 6.604, 9.781], [2.837, 3.448, 9.033], [5.136, 7.668, 9.449], [8.251, 4.642, 6.192], [8.171, 1.373, 11.627], [6.39, 7.284, 10.405], [8.338, 9.132, 11.049], [6.03, 10.327, 8.597], [4.247, 4.987, 6.429], [6.662, 0.275, 9.983], [10.263, 1.562, 8.68], [2.342, 8.525, 10.239], [8.074, 7.434, 7.601], [4.642, 2.486, 6.174], [9.298, 1.867, 5.908], [9.106, 3.44, 5.47], [10.452, 0.95, 12.824], [2.879, 0.58, 6.082], [8.191, 0.165, 10.552], [1.78, 3.614, 15.522], [4.71, 0.629, 8.056], [7.489, 8.835, 5.487], [3.924, 8.189, 10.405], [4.408, 0.924, 6.466], [3.062, 1.347, 12.76], [4.509, 1.841, 12.295], [7.22, 0.104, 7.543], [9.054, 1.708, 12.908], [5.75, 8.758, 8.36], [9.016, 5.047, 7.581], [2.831, 7.26, 6.526], [1.509, 3.399, 11.499], [1.294, 7.499, 10.975], [1.318, 0.357, 6.462], [1.547, 7.996, 7.253], [1.486, 3.727, 9.882], [4.56, 4.687, 10.954], [1.191, 5.289, 9.725], [7.268, 7.373, 6.167], [4.265, 6.544, 6.849], [10.302, 1.471, 16.027], [5.257, 3.793, 6.861], [1.049, 0.831, 7.999], [7.258, 8.005, 11.627], [5.643, 7.14, 6.207], [7.098, 10.354, 5.931], [4.562, 2.206, 10.704], [2.026, 9.877, 11.007], [0.276, 7.023, 7.535], [0.316, 6.271, 10.666], [5.791, 4.601, 18.975], [0.204, 2.917, 9.378], [8.124, 0.929, 5.27], [0.525, 4.014, 12.633], [1.615, 1.563, 18.164], [0.404, 1.929, 22.3], [0.405, 7.184, 22.298], [5.657, 3.082, 22.721], [0.676, 3.92, 16.641], [4.542, 2.604, 15.641], [9.158, 8.333, 22.722], [9.156, 9.769, 21.194], [1.453, 0.278, 16.271], [9.173, 9.813, 19.157], [2.15, 8.331, 22.724], [7.404, 7.185, 22.303], [7.404, 0.679, 20.713], [3.904, 0.679, 20.711], [2.155, 4.518, 21.201], [5.655, 8.333, 22.73], [9.155, 5.891, 22.671], [7.513, 5.978, 17.327], [4.161, 2.531, 17.693], [5.633, 4.085, 16.432], [3.76, 8.253, 18.095], [0.507, 8.322, 18.718], [7.447, 0.07, 18.457], [4.254, 6.668, 16.732], [7.408, 3.406, 20.906], [3.905, 5.931, 20.716], [0.408, 5.922, 20.718], [5.021, 8.701, 14.948], [0.406, 3.396, 20.909], [3.904, 7.182, 22.302], [5.652, 0.641, 22.668], [2.154, 9.766, 21.193], [4.457, 5.921, 13.462], [0.405, 8.646, 20.9], [2.157, 5.889, 22.672], [5.656, 4.522, 21.197], [2.419, 2.079, 15.435], [3.561, 0.869, 18.62], [7.633, 1.983, 17.777], [5.654, 9.77, 21.199], [9.158, 4.52, 21.2], [7.439, 4.016, 17.64], [1.673, 9.814, 14.571], [9.382, 7.312, 18.259], [1.66, 0.072, 12.792], [5.424, 10.284, 18.974], [2.153, 3.078, 22.729], [6.758, 6.576, 14.975], [3.905, 3.404, 20.912], [1.258, 4.077, 14.049], [2.124, 7.216, 18.342], [4.095, 4.765, 17.822], [4.588, 3.248, 13.251], [9.154, 0.639, 22.666], [3.906, 8.653, 20.913], [0.404, 0.672, 20.715], [5.639, 1.055, 15.445], [2.287, 4.325, 18.968], [7.404, 5.932, 20.718], [8.199, 10.454, 16.56], [7.148, 7.015, 18.892], [9.155, 3.081, 22.726], [5.653, 5.891, 22.671], [5.255, 7.412, 19.044], [7.405, 1.935, 22.296], [0.63, 3.32, 18.494], [7.404, 8.653, 20.912], [2.153, 0.636, 22.665], [3.904, 1.931, 22.297], [6.322, 10.069, 14.118], [2.296, 9.63, 19.158], [7.121, 8.64, 17.715], [0.341, 9.2, 16.941], [8.135, 6.875, 12.402], [3.149, 4.38, 15.942], [6.654, 4.611, 12.741], [5.622, 0.821, 12.722], [8.715, 8.161, 16.219], [9.528, 6.476, 15.054], [9.23, 4.046, 18.918], [8.246, 3.637, 15.779], [3.358, 10.128, 17.027], [8.559, 1.691, 15.975], [4.997, 6.942, 14.983], [8.22, 5.397, 13.923]]}, "structure_after_r2SCAN": {"cell_angstrom": [10.5, 10.5, 28.0], "elements": "O O O O O O Si O O O O Si O Si O O O O O O Si Si O O O Si O O Si Si O O Si O O O Si Si O O O Si O Si O Si O O O O O Si Si Si O O Si Si O Si O Si O Si O O O Si O O O Si O Hf Hf O O Hf O Hf Hf O O Hf O O Hf O O O O O Hf Hf Hf O O O O O O Hf O Hf O O O Hf O Hf O Hf Hf Hf O O Hf O O O O O O Hf O O O O O O O O Hf O O O Hf Hf O O Hf Hf O O O O O O O Pa O O O O Ti Ti Pa", "tags": "0111001010010010101010111001010000101100101101000110011100100100110111011222112211222222211111112221222212221112211111212111122211211221212221111111111111111", "positions_angstrom": [[5.513, 0.102, 5.583], [9.511, 0.503, 9.649], [9.526, 3.428, 12.83], [6.179, 8.836, 12.577], [1.048, 9.253, 6.346], [4.401, 6.578, 8.471], [4.354, 3.566, 9.747], [0.268, 1.223, 5.542], [8.083, 9.148, 14.422], [9.171, 1.807, 7.528], [7.974, 6.078, 5.414], [5.025, 4.827, 12.492], [6.774, 4.021, 6.392], [9.333, 6.546, 8.155], [8.098, 1.466, 14.045], [2.059, 8.61, 8.66], [0.005, 5.566, 12.037], [5.366, 3.629, 8.474], [9.483, 6.644, 9.772], [2.837, 3.448, 9.033], [5.127, 7.679, 9.446], [8.251, 4.642, 6.192], [8.16, 1.516, 11.513], [6.379, 7.324, 10.414], [8.306, 9.218, 11.076], [6.03, 10.327, 8.597], [4.247, 4.987, 6.429], [6.643, 0.312, 9.973], [10.263, 1.562, 8.68], [2.356, 8.568, 10.231], [8.074, 7.434, 7.601], [4.642, 2.486, 6.174], [9.298, 1.867, 5.908], [9.106, 3.44, 5.47], [10.432, 1.058, 12.714], [2.879, 0.58, 6.082], [8.174, 0.231, 10.526], [1.756, 3.784, 15.447], [4.71, 0.629, 8.056], [7.489, 8.835, 5.487], [3.926, 8.207, 10.406], [4.408, 0.924, 6.466], [3.065, 1.441, 12.736], [4.508, 1.936, 12.267], [7.22, 0.104, 7.543], [9.045, 1.834, 12.797], [5.75, 8.758, 8.36], [9.016, 5.047, 7.581], [2.831, 7.26, 6.526], [1.503, 3.464, 11.467], [1.305, 7.55, 10.964], [1.318, 0.357, 6.462], [1.547, 7.996, 7.253], [1.478, 3.764, 9.847], [4.536, 4.758, 10.902], [1.189, 5.329, 9.683], [7.268, 7.373, 6.167], [4.265, 6.544, 6.849], [10.271, 1.646, 15.859], [5.257, 3.793, 6.861], [1.049, 0.831, 7.999], [7.216, 8.095, 11.625], [5.643, 7.14, 6.207], [7.098, 10.354, 5.931], [4.568, 2.262, 10.681], [2.053, 9.945, 10.963], [0.276, 7.023, 7.535], [0.331, 6.332, 10.622], [5.77, 4.861, 18.816], [0.205, 2.931, 9.358], [8.124, 0.929, 5.27], [0.518, 4.111, 12.571], [1.57, 1.773, 18.029], [0.351, 2.182, 22.138], [0.352, 7.436, 22.136], [5.604, 3.335, 22.559], [0.628, 4.088, 16.54], [4.528, 2.78, 15.538], [9.106, 8.586, 22.56], [9.103, 10.022, 21.032], [1.411, 0.45, 16.163], [9.109, 10.088, 18.994], [2.097, 8.584, 22.562], [7.351, 7.438, 22.141], [7.351, 0.932, 20.551], [3.851, 0.932, 20.549], [2.102, 4.771, 21.039], [5.602, 8.586, 22.568], [9.102, 6.144, 22.509], [7.545, 6.201, 17.182], [4.128, 2.76, 17.603], [5.601, 4.276, 16.297], [3.779, 8.484, 17.892], [0.528, 8.494, 18.597], [7.391, 0.285, 18.29], [4.274, 6.841, 16.612], [7.355, 3.658, 20.744], [3.852, 6.184, 20.554], [0.355, 6.175, 20.556], [5.003, 8.888, 14.953], [0.353, 3.649, 20.747], [3.851, 7.434, 22.14], [5.599, 0.894, 22.506], [2.101, 10.019, 21.031], [4.435, 6.053, 13.356], [0.352, 8.899, 20.738], [2.105, 6.142, 22.51], [5.603, 4.775, 21.035], [2.399, 2.256, 15.359], [3.52, 1.091, 18.477], [7.646, 2.203, 17.638], [5.601, 10.023, 21.036], [9.106, 4.773, 21.038], [7.4, 4.241, 17.5], [1.688, 9.957, 14.494], [9.334, 7.569, 18.217], [1.647, 0.185, 12.713], [5.364, 10.473, 18.813], [2.1, 3.331, 22.567], [6.734, 6.726, 14.845], [3.852, 3.657, 20.75], [1.24, 4.234, 13.977], [2.145, 7.429, 18.154], [4.037, 4.971, 17.696], [4.574, 3.36, 13.202], [9.101, 0.892, 22.504], [3.853, 8.906, 20.751], [0.351, 0.925, 20.552], [5.644, 1.239, 15.384], [2.226, 4.54, 18.827], [7.351, 6.185, 20.556], [8.153, 10.648, 16.393], [7.114, 7.234, 18.746], [9.102, 3.334, 22.564], [5.6, 6.144, 22.509], [5.226, 7.666, 18.913], [7.352, 2.188, 22.134], [0.577, 3.508, 18.395], [7.351, 8.906, 20.75], [2.1, 0.889, 22.503], [3.851, 2.184, 22.135], [6.318, 10.203, 14.091], [2.23, 9.848, 18.992], [7.101, 8.841, 17.536], [0.272, 9.355, 16.806], [8.116, 6.968, 12.369], [3.11, 4.577, 15.848], [6.638, 4.721, 12.683], [5.639, 0.933, 12.684], [8.728, 8.347, 16.118], [9.473, 6.642, 14.964], [9.172, 4.279, 18.776], [8.207, 3.838, 15.629], [3.327, 10.366, 16.881], [8.529, 1.878, 15.845], [4.995, 7.11, 14.862], [8.209, 5.5, 13.858]]}, "run_times": ["melt and quench of 2 cells with the learned potential PET-MAD, 64 runs (157 atoms): 2,881 to 5,072 s each on 4 vCPUs (AMD EPYC, Intel Xeon).", "r²SCAN relaxation, 128 runs (157 atoms): 194 to 1,286 s each on 16 vCPUs (AMD EPYC, Intel Xeon).", "HSE06 single point, 4 runs (157 atoms): 409 to 692 s each on 16 vCPUs (AMD EPYC)."]}